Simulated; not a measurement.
{"formula": "Ag3AsO4", "space_group": "P-43n", "property": "dielectric response", "method": {"name": "r²SCAN perturbation theory, at 0 K", "program": "dft", "known_error": "In our tests against measurements, in r²SCAN, electronic permittivities were typically 5% off (81 crystals)."}, "notes": ["The remaining notes are on the crystal's structure and ground state.", "A real form can lie above another if it is made at high pressure or temperature. DFT can also misrank two forms, as r²SCAN puts rutile above anatase, and hcp Co above bcc.", "r²SCAN puts Cu's and Ag's filled d levels too high, so such a compound's gap is typically 0.8 to 1.5 eV too narrow, and can close."], "caution": "The crystal's structure or ground state is in some doubt; see the notes after the results.", "structure": {"cell": {"a": 6.139}, "sites": [["Ag", "6c", 0.25, 0.5, 0], ["As", "2a", 0, 0, 0], ["O", "8e", 0.1601, 0.1601, 0.1601]], "relaxed_in": "r²SCAN", "starting_structure": "a calculated one from the Materials Project"}, "values": {"static_permittivity": null, "electronic_permittivity": null, "ionic_permittivity": null, "refractive_index": null, "principal_refractive_indices": null, "birefringence": null, "reflectance_below_the_gap": null, "electronic_polarisability_Å3_per_formula_unit": null, "static_permittivity_tensor": null, "electronic_permittivity_tensor": null, "born_charges_e": null, "infrared_active_frequencies_cm-1": null, "permittivity_that_each_adds": null, "other_optical_frequencies_cm-1": null, "highest_polar_longitudinal_frequency_cm-1": null}, "ground_state": {"method": "r²SCAN", "program": "dft", "energy_above_hull_meV_per_atom": 9, "magnetic_order": "none"}, "notes_on_the_results": {"notes": ["The numbers that follow are only as calculated, and are too unsure to count as results. In r²SCAN the gap is only 0.09 eV, which is too small for us to rely on the response to a field.", "Electronic permittivity ε∞, with the ions held: 5.23. Well below the gap and above the vibrations, the mean gives a refractive index of 2.287.", "Born charges in e, as means over directions: Ag +1.37 (principal values +0.95, +1.57 and +1.57), As +3.38, O −1.87 (principal values −2.55, −1.53 and −1.53).", "The static permittivity is too unsure to count as a result. A vibration at Γ is imaginary, at 29i cm⁻¹, so in r²SCAN the crystal would distort, unless zero-point motion or heat holds it. The ions' response holds only at a minimum. Moving the atoms along the vibration at 29i cm⁻¹ would lower the space group to R3c or Ccc2, or further, depending on how its components are combined. From the electrons and the real vibrations alone, the static permittivity would be 9.48.", "Optical vibrations at Γ, without the longitudinal shift, run from 29i to 772 cm⁻¹, and number 45. The lowest optical vibration's kinetic energy is 86% Ag, and the highest one's 79% O and 21% As. With the field that a long polar wave brings, the highest frequency in any direction is 787 cm⁻¹.", "The remaining notes are on the crystal's structure and ground state.", "The crystal lies 9 meV per atom above another structure of this formula, one built by analogy with a form of Ag₃VO₄, in space group C2/c."]}, "run_times": {"this_property": ["r²SCAN DFPT Γ-point phonons, permittivity and Born charges with their ground state (16 atoms, 256 k-points, 600-point k-mesh for the field's response in a reduced basis): 8.3 min on 16 vCPUs (AMD EPYC).", "r²SCAN DFPT Γ-point phonons with their ground state (16 atoms, 686 k-points): 12 min on 16 vCPUs (AMD EPYC).", "Together these used 5.5 vCPU-hours."]}}